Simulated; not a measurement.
{"material": "amorphous Ga₂O₃", "defect": "interstitial Na", "method": "These results are calculated by density functional theory, in the hybrid HSE06 unless a key names another functional. The film is modelled by 6 periodic cells, with no surface, which were chosen from 8 for a low energy and a wide gap. First the learned potential PET-MAD-S 1.6 quenched them from the melt at about 50 K/ps, with springs to keep hot anions from pairing. r²SCAN then aged each by keeping whichever of over 100 local disturbances lowered it, and r²SCAN+rVV10 relaxed it to zero stress. Plain r²SCAN then relaxed its atoms once more. Each site is a random hollow of a cell. The film only relaxes about the defect, and isn't melted or annealed with it, so an impurity that was there during growth may be bonded otherwise. The search can move the defect by a bond or more, and to another place at each charge. Our plane-wave PAW DFT code relaxed each charge at fixed volume and spin, first in r²SCAN (500 eV) from distorted starts and from the neighbouring charges' structures, and then in HSE06 (450 eV) from the best of those, at the k-point (¼, ¼, ¼), with Γ too for the band edges. Spin–orbit coupling and zero-point motion are left out. Charged cells have Kumagai and Oba's correction, and vertical levels that of Gake et al., both in our own code, with the film's dielectric constants from perturbation theory in r²SCAN, at Γ in one to three of its cells.", "known_error": "In our tests, mostly on vacancies, H and main-group guests in oxides and nitrides, a site's thermodynamic level in HSE06 moved by 0.05 eV in VASP at the same structures (root mean square), by 0.2 in a cell four times as large, and by 0.2 with 60% more starts, which moved a mean of six sites by 0.1. Most hardly moved, and a few by 1 eV or more. Those starts moved HSE06's vertical levels by 0.4 eV, and formation energies in both HSE06 and r²SCAN by 0.2, apart from two sites in Si₃N₄. Where we compared them, HSE06's gaps of such cells lay from about 1.5 eV under measured ones (SiO₂ and AlN) to about 1 over (Nb₂O₅), so whether a level near an edge is in a real film's gap isn't settled.", "check_against_measurements": "In HSE06, eleven vertical levels in amorphous oxides were 0.9 eV from measured absorption, photoemission and detrapping energies (root mean square), which misses our bar of 0.6, though an absorption also has the attraction that these leave out. The error in a change was 1.2 eV, against 2.1 for predicting none. HSE06's thermodynamic levels in two silicate glasses failed against redox potentials in melts: under 80% of pairs were in order, and changes were worse than predicting none. A melt compensates each charge and these cells don't, and the errors follow the defect's charge, by about 1 eV for each unit.", "definitions": "A level is the Fermi level at which two relaxed charges are equal in energy, whatever barrier lies between them. A vertical level keeps the atoms of its first charge, and has no attraction between electron and hole. Each method's edges are its own highest filled and lowest empty levels of the same cell with nothing added. They can be tail states, and they and the film's own traps can lie on the miscoordinated atoms that a fast quench leaves. U is the level at which a charge gains an electron less that at which it loses one. It is given only at sites where every carrier is on or beside the defect, and the spin on the Na changes in both steps with no bond between anions made or broken, so its mean needn't be the difference of the mean levels. A carrier counts as spread if under about half of it lies in a sphere of 15 atoms' volume. So small a cell can't hold a shallow, hydrogen-like state. A state with no unpaired electron is spin-restricted. Each method has its own state of each charge, which is the lowest that it found, except that one with a spread carrier has to be 0.7 eV lower to count, and one with a carrier trapped elsewhere 0.5 eV. Charges that weren't tried can be lower, as the film itself can trap further carriers. A bond is any contact within 0.45 Å of the covalent radii's sum that no third atom bridges at over 80°. Formation energies have the Fermi level at the method's own valence edge, and exchange atoms with bcc Na. They leave out what the glass itself gained, where undoing the defect shows a gain. If the Na held all the change, its formal valence would be the charge. An atom's spin or share is that in its Voronoi cell.", "charges_tried": ["+1", "0"], "site": "2 of 6", "place_angstrom": [6.01, 4.36, 4.66], "the_host_cells_atoms_by_number_of_bonds_in_r2scan": {"Ga": {"4": 19, "5": 19, "6": 4}, "O": {"2": 2, "3": 53, "4": 8}}, "structure_before_relaxing_made_from_the_r2scan_host": {"lattice_angstrom": [[10.772, 0.074, 0.26], [0.074, 10.744, 0.221], [0.26, 0.223, 10.659]], "positions_angstrom": {"Ga1": [8.66, 9.15, 8.93], "Ga2": [5.09, 0.14, 0.2], "Ga3": [2.61, 4.61, 4.23], "Ga4": [6.27, 3.37, 10.54], "Ga5": [1.39, 2.46, 10.1], "Ga6": [2.58, 6.67, 6.36], "Ga7": [7.23, 2.0, 4.93], "Ga8": [5.84, 1.56, 8.2], "Ga9": [10.03, 5.46, 1.34], "Ga10": [8.7, 2.37, 1.81], "Ga11": [0.92, 3.1, 2.36], "Ga12": [4.63, 1.23, 5.63], "Ga13": [4.9, 5.85, 9.79], "Ga14": [5.24, 5.26, 2.27], "Ga15": [0.95, 8.96, 5.02], "Ga16": [7.4, 4.46, 7.57], "Ga17": [3.65, 9.39, 5.98], "Ga18": [5.76, 6.94, 7.0], "Ga19": [5.61, 9.08, 8.8], "Ga20": [10.11, 10.98, 7.26], "Ga21": [9.74, 5.95, 9.29], "Ga22": [10.93, 10.79, 10.36], "Ga23": [0.41, 8.39, 1.91], "Ga24": [4.31, 2.28, 2.69], "Ga25": [1.49, 1.57, 4.85], "Ga26": [3.27, 7.55, 3.47], "Ga27": [2.95, 7.79, 0.25], "Ga28": [2.09, 5.26, 9.38], "Ga29": [6.81, 7.63, 3.38], "Ga30": [5.12, 10.07, 3.13], "Ga31": [4.14, 4.08, 7.22], "Ga32": [7.16, 9.95, 5.97], "Ga33": [2.99, 10.2, 9.19], "Ga34": [10.86, 6.23, 4.3], "Ga35": [8.72, 1.88, 9.46], "Ga36": [8.7, 7.21, 5.88], "Ga37": [10.79, 3.38, 7.6], "Ga38": [7.86, 4.56, 4.27], "Ga39": [0.92, 8.17, 8.23], "Ga40": [8.25, 9.91, 1.34], "Ga41": [9.87, 0.3, 3.76], "Ga42": [7.17, 7.0, 0.48], "O43": [4.91, 7.31, 8.68], "O44": [9.12, 5.75, 4.71], "O45": [6.49, 4.9, 9.56], "O46": [9.9, 7.72, 8.8], "O47": [0.0, 9.32, 3.41], "O48": [5.4, 2.18, 4.23], "O49": [10.19, 9.26, 0.9], "O50": [7.25, 8.33, 9.73], "O51": [1.88, 8.6, 6.65], "O52": [7.67, 6.41, 7.15], "O53": [7.63, 8.35, 4.84], "O54": [10.49, 6.78, 2.52], "O55": [9.76, 1.83, 7.86], "O56": [1.87, 6.68, 4.57], "O57": [4.22, 7.48, 5.95], "O58": [7.63, 2.39, 0.34], "O59": [6.4, 0.94, 6.41], "O60": [3.78, 5.7, 3.22], "O61": [2.92, 0.62, 5.48], "O62": [0.81, 2.96, 5.79], "O63": [2.79, 2.83, 3.59], "O64": [4.08, 10.0, 7.77], "O65": [4.41, 2.29, 7.21], "O66": [3.24, 6.23, 10.67], "O67": [2.99, 4.82, 6.01], "O68": [8.68, 9.83, 7.24], "O69": [0.93, 4.59, 3.46], "O70": [6.25, 10.74, 9.34], "O71": [5.49, 6.38, 0.83], "O72": [2.75, 9.14, 4.31], "O73": [7.65, 3.6, 5.84], "O74": [6.44, 10.37, 1.71], "O75": [6.34, 8.75, 7.12], "O76": [7.81, 8.09, 1.88], "O77": [0.24, 10.02, 8.37], "O78": [5.3, 10.18, 4.97], "O79": [8.8, 10.69, 10.13], "O80": [8.27, 0.46, 4.75], "O81": [1.9, 0.68, 9.81], "O82": [10.39, 1.86, 10.51], "O83": [0.31, 10.75, 5.48], "O84": [5.05, 8.21, 3.03], "O85": [5.1, 2.04, 10.06], "O86": [1.62, 6.39, 7.92], "O87": [5.66, 5.04, 6.9], "O88": [9.98, 3.72, 1.88], "O89": [4.32, 9.54, 10.5], "O90": [10.46, 7.62, 5.7], "O91": [0.43, 1.56, 3.26], "O92": [6.69, 5.75, 3.37], "O93": [9.4, 4.57, 8.15], "O94": [3.77, 4.57, 8.93], "O95": [4.09, 0.6, 1.95], "O96": [7.28, 2.7, 8.48], "O97": [0.46, 5.71, 10.17], "O98": [2.0, 8.68, 9.66], "O99": [8.96, 0.56, 2.13], "O100": [8.76, 5.98, 10.94], "O101": [7.85, 2.97, 3.35], "O102": [5.19, 3.55, 1.62], "O103": [2.24, 8.05, 1.91], "O104": [1.3, 3.58, 8.66], "O105": [1.89, 3.05, 0.83], "Na106": [6.01, 4.36, 4.66]}}, "gap_in_hse06_ev": 3.72, "gap_in_r2scan_ev": 2.51, "levels": [{"charges": "+1/0", "above_valence_edge_in_hse06_ev": null, "below_conduction_edge_in_hse06_ev": null, "notes_on_hse06": ["Here there is no value, as a carrier is spread over the cell at charge 0."]}], "states_in_hse06": [{"charge": "+1", "unpaired_electrons": 0, "lowest_of_the_charges_tried_at_fermi_levels": "throughout the gap", "formation_energy_in_r2scan_ev": -3.26, "correction_included_in_hse06_ev": 0.29, "bonds_of_the_added_Na": "O at 2.17, O at 2.38, O at 2.42, O at 2.43, O at 2.43, O at 2.52 Å", "unpaired_electrons_tried_in_either_method": [0], "starts": {"HSE06": 1, "r²SCAN": 6}, "largest_force_ev_per_angstrom": 0.028, "relaxed_positions_of_atoms_that_moved_over_0.15_angstrom": {"Ga31": [4.05, 4.01, 7.4], "Ga38": [8.01, 4.51, 4.15], "O73": [7.51, 3.66, 5.74], "O87": [5.6, 5.01, 7.08], "O94": [3.75, 4.53, 9.09], "Na106": [5.3, 4.59, 4.97]}}, {"charge": "0", "unpaired_electrons": 1, "carriers": "some spread over the cell", "bonds_of_the_added_Na": "O at 2.17, O at 2.38, O at 2.42, O at 2.42, O at 2.43, O at 2.52 Å", "atoms_with_most_spin": [{"atom": "Ga29", "spin": 0.03, "from_the_added_atom_angstrom": 3.7, "bonds": "O at 1.83, O at 1.86, O at 1.88, O at 1.92 Å"}], "unpaired_electrons_tried_in_either_method": [1], "starts": {"HSE06": 2, "r²SCAN": 14}, "largest_force_ev_per_angstrom": 0.01, "relaxed_positions_of_atoms_that_moved_over_0.15_angstrom": {"Ga31": [4.05, 4.01, 7.4], "Ga38": [8.01, 4.52, 4.15], "O73": [7.51, 3.67, 5.74], "O87": [5.59, 5.01, 7.08], "O94": [3.74, 4.52, 9.09], "Na106": [5.29, 4.6, 4.97]}}]}